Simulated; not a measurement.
{"material": "amorphous Sr₀.₆Sm₀.₄O₁.₂ on GaN", "family": "amorphous insulators on GaN and silicon carbide", "design": {"channel": "GaN", "host": "Sr", "guest": "Sm", "share": 0.4, "nitrogen": 0}, "what": "one periodic stack of amorphous Sr₀.₆Sm₀.₄O₁.₂ and GaN(0001), with two interfaces", "formula": "Ga120Sm18Sr27H18N120O63", "method": "Quenched from the melt with the learned potential PET-MAD, and partly relaxed in r²SCAN (our DFT code) with the channel's inner planes held. The barriers use this stack's line-up, HSE06 edges for the channel, and dielectric-dependent PBE0 edges for the vibrating glass. The channel is two mirrored halves, whose backs are capped with hydrogen and face each other across a gap.", "check_against_measurements": {"summary": "Barriers for holes were compared with 18 photoemission values from three groups, mostly of simple oxides on GaN. A change of insulator within one group's values was 0.63 eV off, against 1.03 eV for predicting no change, but among the metal oxides alone it was hardly better than predicting no change. Barriers for electrons failed the same check (1.6 eV off, no better than no change), and oxynitrides, the interface's own dipole and the other properties are unchecked.", "properties": {"barrier for holes": {"bar": "missed, with an error in a change of 0.63 eV, where 0.5 was allowed and predicting no change gives 1.03", "least_change_taken_as_resolved": "0.65 eV"}}, "failed": {"barrier for electrons": "an error in a change of 1.63 eV, against a bar of 0.50 and 1.60 for predicting no change"}}, "known_limit": "Against 12 measured cases on GaN and SiC, ten of this method's conduction edges were within about 0.8 eV, as often high as low. MgO's was about 3 eV too low, and that of an oxide of Al and Ti 1.5 eV too high. So a change in the barrier for electrons between insulators was no better than predicting none. Where our DFT code holds a lanthanide's 4f shell in the core, it uses pslibrary's PAW files with an added f projector. That projector was set by agreement with VASP, so a repeat in VASP isn't wholly independent.", "caveats": ["The learned potential treated Sm as Y. DFT has Sm with its 4f shell in the core, so the edges leave out any 4f levels.", "By our own rule, a cell is partly crystallised if its cations' strongest Bragg peak is over half a perfect crystal's. Glassy ones have 0.15 to 0.4 of it, and some lie between.", "The hybrid's gaps of these glasses can miss those of real films by about 2 eV either way. Silica's is 9.9 eV against a measured 8.9 (Afanas'ev and Stesmans, 2000), and MgO's barriers on GaN are 2.3 eV for holes and 0.1 for electrons, against a measured 1.2 and 2.8 (Supardan and colleagues, 2019)."], "quench_ps": 13.8, "partly_crystallised": false, "strongest_bragg_peak_of_the_cations": 0.298, "barriers_ev": {"electrons": 1.415, "holes": 0.061}, "r2scan_gap_at_one_k_point_ev": 1.82, "largest_force_left_ev_angstrom": 0.326, "structure_from_learned_potential": {"lattice_angstrom": [[9.567, 5.524, 0.0], [-9.567, 5.524, 0.0], [0.0, 0.0, 49.574]], "sites_fractional": [["Ga", 0.9968, 0.4958, 0.5675], ["Ga", 0.1673, 0.8352, 0.5566], ["Ga", 0.0207, 0.0023, 0.5646], ["Ga", 0.1653, 0.3384, 0.5564], ["Ga", 0.3347, 0.6734, 0.5677], ["Ga", 0.312, 0.152, 0.5635], ["Ga", 0.4891, 0.4835, 0.5676], ["Ga", 0.6695, 0.826, 0.5693], ["Ga", 0.5017, 0.0032, 0.5671], ["Ga", 0.6662, 0.3318, 0.568], ["Ga", 0.8398, 0.6682, 0.5678], ["Ga", 0.8348, 0.1578, 0.5677], ["N", 0.1643, 0.6642, 0.5533], ["N", 0.3363, 0.9996, 0.5511], ["N", 0.1649, 0.1744, 0.5489], ["N", 0.3338, 0.5062, 0.5532], ["N", 0.505, 0.8355, 0.5545], ["N", 0.4917, 0.3184, 0.5537], ["N", 0.6623, 0.6555, 0.5553], ["N", 0.8413, 0.9925, 0.5552], ["N", 0.6712, 0.1661, 0.5542], ["N", 0.8329, 0.4983, 0.5538], ["N", 0.9992, 0.8313, 0.5505], ["N", 0.9945, 0.3308, 0.5525], ["Ga", 0.1663, 0.6635, 0.5129], ["Ga", 0.3367, 0.0021, 0.5119], ["Ga", 0.1663, 0.1659, 0.5106], ["Ga", 0.3368, 0.5035, 0.5128], ["Ga", 0.5018, 0.8344, 0.5146], ["Ga", 0.5002, 0.3321, 0.5141], ["Ga", 0.6664, 0.6657, 0.515], ["Ga", 0.8335, 0.9985, 0.5146], ["Ga", 0.6673, 0.1671, 0.5145], ["Ga", 0.8327, 0.4998, 0.5144], ["Ga", 0.9968, 0.8322, 0.5117], ["Ga", 0.9961, 0.3325, 0.5126], ["N", 0.0, 0.5, 0.5007], ["N", 0.1667, 0.8333, 0.5007], ["N", 0.0, 0.0, 0.5007], ["N", 0.1667, 0.3333, 0.5007], ["N", 0.3333, 0.6667, 0.5007], ["N", 0.3333, 0.1667, 0.5007], ["N", 0.5, 0.5, 0.5007], ["N", 0.6667, 0.8333, 0.5007], ["N", 0.5, 0.0, 0.5007], ["N", 0.6667, 0.3333, 0.5007], ["N", 0.8333, 0.6667, 0.5007], ["N", 0.8333, 0.1667, 0.5007], ["Ga", 0.0, 0.5, 0.4612], ["Ga", 0.1667, 0.8333, 0.4612], ["Ga", 0.0, 0.0, 0.4612], ["Ga", 0.1667, 0.3333, 0.4612], ["Ga", 0.3333, 0.6667, 0.4612], ["Ga", 0.3333, 0.1667, 0.4612], ["Ga", 0.5, 0.5, 0.4612], ["Ga", 0.6667, 0.8333, 0.4612], ["Ga", 0.5, 0.0, 0.4612], ["Ga", 0.6667, 0.3333, 0.4612], ["Ga", 0.8333, 0.6667, 0.4612], ["Ga", 0.8333, 0.1667, 0.4612], ["N", 0.1667, 0.6667, 0.4483], ["N", 0.3333, 1.0, 0.4483], ["N", 0.1667, 0.1667, 0.4483], ["N", 0.3333, 0.5, 0.4483], ["N", 0.5, 0.8333, 0.4483], ["N", 0.5, 0.3333, 0.4483], ["N", 0.6667, 0.6667, 0.4483], ["N", 0.8333, 1.0, 0.4483], ["N", 0.6667, 0.1667, 0.4483], ["N", 0.8333, 0.5, 0.4483], ["N", 0.0, 0.8333, 0.4483], ["N", 1.0, 0.3333, 0.4483], ["Ga", 0.1667, 0.6667, 0.4088], ["Ga", 0.3333, 1.0, 0.4088], ["Ga", 0.1667, 0.1667, 0.4088], ["Ga", 0.3333, 0.5, 0.4088], ["Ga", 0.5, 0.8333, 0.4088], ["Ga", 0.5, 0.3333, 0.4088], ["Ga", 0.6667, 0.6667, 0.4088], ["Ga", 0.8333, 1.0, 0.4088], ["Ga", 0.6667, 0.1667, 0.4088], ["Ga", 0.8333, 0.5, 0.4088], ["Ga", 0.0, 0.8333, 0.4088], ["Ga", 1.0, 0.3333, 0.4088], ["N", 0.0, 0.5, 0.3959], ["N", 0.1667, 0.8333, 0.3959], ["N", 0.0, 0.0, 0.3959], ["N", 0.1667, 0.3333, 0.3959], ["N", 0.3333, 0.6667, 0.3959], ["N", 0.3333, 0.1667, 0.3959], ["N", 0.5, 0.5, 0.3959], ["N", 0.6667, 0.8333, 0.3959], ["N", 0.5, 0.0, 0.3959], ["N", 0.6667, 0.3333, 0.3959], ["N", 0.8333, 0.6667, 0.3959], ["N", 0.8333, 0.1667, 0.3959], ["Ga", 0.0, 0.5, 0.3564], ["Ga", 0.1667, 0.8333, 0.3564], ["Ga", 0.0, 0.0, 0.3564], ["Ga", 0.1667, 0.3333, 0.3564], ["Ga", 0.3333, 0.6667, 0.3564], ["Ga", 0.3333, 0.1667, 0.3564], ["Ga", 0.5, 0.5, 0.3564], ["Ga", 0.6667, 0.8333, 0.3564], ["Ga", 0.5, 0.0, 0.3564], ["Ga", 0.6667, 0.3333, 0.3564], ["Ga", 0.8333, 0.6667, 0.3564], ["Ga", 0.8333, 0.1667, 0.3564], ["N", 0.1667, 0.6667, 0.3435], ["N", 0.3333, 1.0, 0.3435], ["N", 0.1667, 0.1667, 0.3435], ["N", 0.3333, 0.5, 0.3435], ["N", 0.5, 0.8333, 0.3435], ["N", 0.5, 0.3333, 0.3435], ["N", 0.6667, 0.6667, 0.3435], ["N", 0.8333, 1.0, 0.3435], ["N", 0.6667, 0.1667, 0.3435], ["N", 0.8333, 0.5, 0.3435], ["N", 0.0, 0.8333, 0.3435], ["N", 1.0, 0.3333, 0.3435], ["H", 0.3333, 1.0, 0.3229], ["H", 0.1667, 0.1667, 0.3229], ["H", 0.3333, 0.5, 0.3229], ["H", 0.5, 0.8333, 0.3229], ["H", 0.6667, 0.6667, 0.3229], ["H", 0.6667, 0.1667, 0.3229], ["H", 0.8333, 0.5, 0.3229], ["H", 0.0, 0.8333, 0.3229], ["H", 1.0, 0.3333, 0.3229], ["Ga", 0.9995, 0.4997, 0.0065], ["Ga", 0.1686, 0.8427, 0.9985], ["Ga", 0.999, 0.0003, 0.997], ["Ga", 0.1724, 0.3334, 0.9968], ["Ga", 0.3292, 0.6644, 0.999], ["Ga", 0.3354, 0.1693, 0.0095], ["Ga", 0.497, 0.5044, 0.9985], ["Ga", 0.6664, 0.834, 0.0066], ["Ga", 0.503, 0.0005, 0.9999], ["Ga", 0.6579, 0.3301, 0.9989], ["Ga", 0.8329, 0.6638, 0.9986], ["Ga", 0.8322, 0.1735, 0.9981], ["N", 0.1651, 0.6723, 0.0125], ["N", 0.3372, 0.0016, 0.0141], ["N", 0.1641, 0.1652, 0.0129], ["N", 0.3304, 0.5002, 0.0127], ["N", 0.4966, 0.83, 0.0133], ["N", 0.4994, 0.3408, 0.0143], ["N", 0.6679, 0.6668, 0.013], ["N", 0.8339, 0.0048, 0.0118], ["N", 0.6656, 0.1687, 0.0132], ["N", 0.8288, 0.4951, 0.0128], ["N", 0.9981, 0.8338, 0.0119], ["N", 0.0056, 0.3341, 0.0122], ["Ga", 0.1682, 0.669, 0.0526], ["Ga", 0.3339, 0.9978, 0.0535], ["Ga", 0.1636, 0.1667, 0.0528], ["Ga", 0.3327, 0.4995, 0.0517], ["Ga", 0.4983, 0.8327, 0.053], ["Ga", 0.5026, 0.3369, 0.0535], ["Ga", 0.6667, 0.6649, 0.0528], ["Ga", 0.8354, 0.0024, 0.0523], ["Ga", 0.6669, 0.1672, 0.052], ["Ga", 0.8314, 0.4994, 0.0528], ["Ga", 0.9998, 0.8336, 0.0514], ["Ga", 0.0011, 0.3318, 0.0524], ["N", 0.0, 0.5, 0.0653], ["N", 0.1667, 0.8333, 0.0653], ["N", 0.0, 0.0, 0.0653], ["N", 0.1667, 0.3333, 0.0653], ["N", 0.3333, 0.6667, 0.0653], ["N", 0.3333, 0.1667, 0.0653], ["N", 0.5, 0.5, 0.0653], ["N", 0.6667, 0.8333, 0.0653], ["N", 0.5, 0.0, 0.0653], ["N", 0.6667, 0.3333, 0.0653], ["N", 0.8333, 0.6667, 0.0653], ["N", 0.8333, 0.1667, 0.0653], ["Ga", 0.0, 0.5, 0.1048], ["Ga", 0.1667, 0.8333, 0.1048], ["Ga", 0.0, 0.0, 0.1048], ["Ga", 0.1667, 0.3333, 0.1048], ["Ga", 0.3333, 0.6667, 0.1048], ["Ga", 0.3333, 0.1667, 0.1048], ["Ga", 0.5, 0.5, 0.1048], ["Ga", 0.6667, 0.8333, 0.1048], ["Ga", 0.5, 0.0, 0.1048], ["Ga", 0.6667, 0.3333, 0.1048], ["Ga", 0.8333, 0.6667, 0.1048], ["Ga", 0.8333, 0.1667, 0.1048], ["N", 0.1667, 0.6667, 0.1177], ["N", 0.3333, 1.0, 0.1177], ["N", 0.1667, 0.1667, 0.1177], ["N", 0.3333, 0.5, 0.1177], ["N", 0.5, 0.8333, 0.1177], ["N", 0.5, 0.3333, 0.1177], ["N", 0.6667, 0.6667, 0.1177], ["N", 0.8333, 1.0, 0.1177], ["N", 0.6667, 0.1667, 0.1177], ["N", 0.8333, 0.5, 0.1177], ["N", 0.0, 0.8333, 0.1177], ["N", 1.0, 0.3333, 0.1177], ["Ga", 0.1667, 0.6667, 0.1572], ["Ga", 0.3333, 1.0, 0.1572], ["Ga", 0.1667, 0.1667, 0.1572], ["Ga", 0.3333, 0.5, 0.1572], ["Ga", 0.5, 0.8333, 0.1572], ["Ga", 0.5, 0.3333, 0.1572], ["Ga", 0.6667, 0.6667, 0.1572], ["Ga", 0.8333, 1.0, 0.1572], ["Ga", 0.6667, 0.1667, 0.1572], ["Ga", 0.8333, 0.5, 0.1572], ["Ga", 0.0, 0.8333, 0.1572], ["Ga", 1.0, 0.3333, 0.1572], ["N", 0.0, 0.5, 0.1701], ["N", 0.1667, 0.8333, 0.1701], ["N", 0.0, 0.0, 0.1701], ["N", 0.1667, 0.3333, 0.1701], ["N", 0.3333, 0.6667, 0.1701], ["N", 0.3333, 0.1667, 0.1701], ["N", 0.5, 0.5, 0.1701], ["N", 0.6667, 0.8333, 0.1701], ["N", 0.5, 0.0, 0.1701], ["N", 0.6667, 0.3333, 0.1701], ["N", 0.8333, 0.6667, 0.1701], ["N", 0.8333, 0.1667, 0.1701], ["Ga", 0.0, 0.5, 0.2096], ["Ga", 0.1667, 0.8333, 0.2096], ["Ga", 0.0, 0.0, 0.2096], ["Ga", 0.1667, 0.3333, 0.2096], ["Ga", 0.3333, 0.6667, 0.2096], ["Ga", 0.3333, 0.1667, 0.2096], ["Ga", 0.5, 0.5, 0.2096], ["Ga", 0.6667, 0.8333, 0.2096], ["Ga", 0.5, 0.0, 0.2096], ["Ga", 0.6667, 0.3333, 0.2096], ["Ga", 0.8333, 0.6667, 0.2096], ["Ga", 0.8333, 0.1667, 0.2096], ["N", 0.1667, 0.6667, 0.2225], ["N", 0.3333, 1.0, 0.2225], ["N", 0.1667, 0.1667, 0.2225], ["N", 0.3333, 0.5, 0.2225], ["N", 0.5, 0.8333, 0.2225], ["N", 0.5, 0.3333, 0.2225], ["N", 0.6667, 0.6667, 0.2225], ["N", 0.8333, 1.0, 0.2225], ["N", 0.6667, 0.1667, 0.2225], ["N", 0.8333, 0.5, 0.2225], ["N", 0.0, 0.8333, 0.2225], ["N", 1.0, 0.3333, 0.2225], ["H", 0.3333, 1.0, 0.243], ["H", 0.1667, 0.1667, 0.243], ["H", 0.3333, 0.5, 0.243], ["H", 0.5, 0.8333, 0.243], ["H", 0.6667, 0.6667, 0.243], ["H", 0.6667, 0.1667, 0.243], ["H", 0.8333, 0.5, 0.243], ["H", 0.0, 0.8333, 0.243], ["H", 1.0, 0.3333, 0.243], ["O", 0.0108, 0.0145, 0.9608], ["Sr", 0.9998, 0.2775, 0.8629], ["Sm", 0.9651, 0.0622, 0.8129], ["O", 0.8946, 0.0286, 0.8551], ["O", 0.0285, 0.6099, 0.7888], ["Sr", 0.4868, 0.8502, 0.8168], ["Sr", 0.4547, 0.5204, 0.7486], ["O", 0.1291, 0.0768, 0.9033], ["Sr", 0.2705, 0.1332, 0.9422], ["O", 0.867, 0.3229, 0.6669], ["O", 0.6796, 0.2927, 0.778], ["O", 0.4017, 0.7298, 0.9037], ["O", 0.156, 0.7794, 0.6638], ["Sr", 0.1378, 0.8285, 0.7489], ["O", 0.2893, 0.7734, 0.7227], ["O", 0.4784, 0.2161, 0.6662], ["O", 0.4749, 0.0093, 0.6034], ["Sr", 0.6612, 0.5939, 0.6254], ["O", 0.9068, 0.7482, 0.7304], ["O", 0.3338, 0.9164, 0.7855], ["O", 0.835, 0.2077, 0.9626], ["O", 0.2006, 0.9281, 0.8543], ["O", 0.6043, 0.3124, 0.9638], ["Sr", 0.9556, 0.7913, 0.6836], ["Sm", 0.3557, 0.5608, 0.8711], ["O", 0.1417, 0.2336, 0.6511], ["O", 0.4774, 0.2475, 0.8583], ["O", 0.8113, 0.6621, 0.9027], ["O", 0.7625, 0.1295, 0.9046], ["O", 0.4088, 0.5607, 0.6605], ["Sr", 0.7832, 0.1536, 0.7647], ["O", 0.2673, 0.3598, 0.8523], ["Sr", 0.6313, 0.4943, 0.8717], ["Sm", 0.3235, 0.5119, 0.9346], ["Sr", 0.7881, 0.5328, 0.7576], ["O", 0.8242, 0.6358, 0.9628], ["O", 0.3642, 0.6434, 0.7814], ["Sr", 0.1104, 0.7299, 0.6195], ["O", 0.6705, 0.3442, 0.6052], ["Sm", 0.8129, 0.8597, 0.7513], ["Sr", 0.2598, 0.6458, 0.6835], ["O", 0.4979, 0.5227, 0.9624], ["O", 0.8552, 0.1573, 0.6042], ["O", 0.6705, 0.5096, 0.824], ["Sr", 0.4193, 0.3394, 0.8153], ["O", 0.269, 0.069, 0.7266], ["Sr", 0.9697, 0.8614, 0.872], ["Sr", 0.6944, 0.385, 0.6866], ["Sr", 0.3927, 0.9933, 0.6918], ["O", 0.4626, 0.485, 0.9058], ["O", 0.0409, 0.9698, 0.7755], ["Sr", 0.9912, 0.8175, 0.9354], ["Sr", 0.9874, 0.1819, 0.9307], ["O", 0.1391, 0.4246, 0.9039], ["O", 0.6628, 0.8163, 0.6063], ["Sm", 0.3123, 0.8453, 0.8755], ["O", 0.0137, 0.4862, 0.6042], ["O", 0.004, 0.298, 0.8076], ["O", 0.5839, 0.3882, 0.7282], ["O", 0.925, 0.0865, 0.737], ["Sm", 0.622, 0.1866, 0.8767], ["O", 0.2119, 0.3399, 0.7188], ["O", 0.185, 0.1153, 0.8227], ["O", 0.4363, 0.4243, 0.6022], ["O", 0.3185, 0.6835, 0.6044], ["O", 0.3063, 0.6588, 0.9627], ["Sm", 0.4864, 0.1988, 0.7525], ["O", 0.44, 0.0341, 0.9105], ["Sm", 0.1598, 0.1637, 0.7467], ["Sr", 0.6658, 0.8989, 0.8826], ["O", 0.1455, 0.7559, 0.9076], ["Sm", 0.1536, 0.9116, 0.8108], ["Sm", 0.5022, 0.8514, 0.625], ["O", 0.4823, 0.8596, 0.6664], ["Sr", 0.9505, 0.5065, 0.9021], ["O", 0.263, 0.6625, 0.843], ["Sm", 0.2584, 0.1595, 0.8657], ["Sm", 0.45, 0.837, 0.7506], ["Sr", 0.9688, 0.1868, 0.6902], ["Sm", 0.6478, 0.5018, 0.9356], ["O", 0.8656, 0.9458, 0.6704], ["O", 0.7444, 0.9402, 0.7921], ["O", 0.9303, 0.8284, 0.8245], ["Sr", 0.2535, 0.4451, 0.6248], ["O", 0.8321, 0.3621, 0.8619], ["Sr", 0.9577, 0.0306, 0.6284], ["O", 0.8907, 0.7111, 0.6027], ["O", 0.5947, 0.7764, 0.7315], ["Sr", 0.344, 0.3281, 0.6827], ["Sm", 0.7109, 0.714, 0.8148], ["Sr", 0.427, 0.1939, 0.6218], ["O", 0.1951, 0.322, 0.9605], ["O", 0.7381, 0.6022, 0.6689], ["Sm", 0.649, 0.168, 0.9385], ["O", 0.3553, 0.2873, 0.7699], ["O", 0.5302, 0.9748, 0.8579], ["Sr", 0.8229, 0.4202, 0.8164], ["O", 0.6822, 0.655, 0.7732], ["O", 0.5622, 0.6925, 0.8489], ["O", 0.5091, 0.9856, 0.9638], ["O", 0.1689, 0.0425, 0.5917], ["Sm", 0.8363, 0.318, 0.6254], ["Sr", 0.6296, 0.7627, 0.6838], ["Sm", 0.3343, 0.8359, 0.937], ["O", 0.2001, 0.8898, 0.9629], ["O", 0.6801, 0.3506, 0.9109], ["O", 0.5611, 0.0566, 0.7367], ["Sm", 0.1679, 0.5422, 0.8032]]}, "structure_after_r2scan": {"lattice_angstrom": [[9.567, 5.524, 0.0], [-9.567, 5.524, 0.0], [0.0, 0.0, 49.574]], "sites_fractional": [["Ga", 0.988, 0.4869, 0.5675], ["Ga", 0.165, 0.8337, 0.5593], ["Ga", 0.0175, 0.0003, 0.5643], ["Ga", 0.1654, 0.3367, 0.5572], ["Ga", 0.328, 0.6684, 0.5675], ["Ga", 0.3117, 0.1512, 0.5638], ["Ga", 0.4887, 0.4831, 0.5674], ["Ga", 0.6662, 0.8234, 0.5692], ["Ga", 0.5037, 0.0022, 0.5683], ["Ga", 0.6638, 0.3316, 0.5682], ["Ga", 0.8405, 0.6676, 0.5673], ["Ga", 0.8388, 0.1559, 0.5679], ["N", 0.1573, 0.6605, 0.5535], ["N", 0.3357, 0.9969, 0.552], ["N", 0.1638, 0.1725, 0.549], ["N", 0.3332, 0.5046, 0.5528], ["N", 0.5007, 0.8323, 0.5546], ["N", 0.4899, 0.3172, 0.5533], ["N", 0.6621, 0.6542, 0.5549], ["N", 0.8381, 0.9889, 0.5545], ["N", 0.6734, 0.1657, 0.5548], ["N", 0.8293, 0.4964, 0.5532], ["N", 0.9998, 0.8317, 0.5503], ["N", 0.9951, 0.328, 0.552], ["Ga", 0.1652, 0.664, 0.5136], ["Ga", 0.3362, 0.0009, 0.5127], ["Ga", 0.1663, 0.1662, 0.5109], ["Ga", 0.3364, 0.5033, 0.5131], ["Ga", 0.5011, 0.8341, 0.5151], ["Ga", 0.4999, 0.3318, 0.5142], ["Ga", 0.6665, 0.6654, 0.5152], ["Ga", 0.8332, 0.998, 0.5147], ["Ga", 0.6677, 0.1671, 0.5151], ["Ga", 0.8322, 0.4997, 0.5144], ["Ga", 0.998, 0.8324, 0.5119], ["Ga", 0.9965, 0.3324, 0.5128], ["N", 0.0, 0.5, 0.5007], ["N", 0.1667, 0.8333, 0.5007], ["N", 0.0, 0.0, 0.5007], ["N", 0.1667, 0.3333, 0.5007], ["N", 0.3333, 0.6667, 0.5007], ["N", 0.3333, 0.1667, 0.5007], ["N", 0.5, 0.5, 0.5007], ["N", 0.6667, 0.8333, 0.5007], ["N", 0.5, 0.0, 0.5007], ["N", 0.6667, 0.3333, 0.5007], ["N", 0.8333, 0.6667, 0.5007], ["N", 0.8333, 0.1667, 0.5007], ["Ga", 0.0, 0.5, 0.4612], ["Ga", 0.1667, 0.8333, 0.4612], ["Ga", 0.0, 0.0, 0.4612], ["Ga", 0.1667, 0.3333, 0.4612], ["Ga", 0.3333, 0.6667, 0.4612], ["Ga", 0.3333, 0.1667, 0.4612], ["Ga", 0.5, 0.5, 0.4612], ["Ga", 0.6667, 0.8333, 0.4612], ["Ga", 0.5, 0.0, 0.4612], ["Ga", 0.6667, 0.3333, 0.4612], ["Ga", 0.8333, 0.6667, 0.4612], ["Ga", 0.8333, 0.1667, 0.4612], ["N", 0.1667, 0.6667, 0.4483], ["N", 0.3333, 1.0, 0.4483], ["N", 0.1667, 0.1667, 0.4483], ["N", 0.3333, 0.5, 0.4483], ["N", 0.5, 0.8333, 0.4483], ["N", 0.5, 0.3333, 0.4483], ["N", 0.6667, 0.6667, 0.4483], ["N", 0.8333, 1.0, 0.4483], ["N", 0.6667, 0.1667, 0.4483], ["N", 0.8333, 0.5, 0.4483], ["N", 0.0, 0.8333, 0.4483], ["N", 1.0, 0.3333, 0.4483], ["Ga", 0.1667, 0.6667, 0.4088], ["Ga", 0.3333, 1.0, 0.4088], ["Ga", 0.1667, 0.1667, 0.4088], ["Ga", 0.3333, 0.5, 0.4088], ["Ga", 0.5, 0.8333, 0.4088], ["Ga", 0.5, 0.3333, 0.4088], ["Ga", 0.6667, 0.6667, 0.4088], ["Ga", 0.8333, 1.0, 0.4088], ["Ga", 0.6667, 0.1667, 0.4088], ["Ga", 0.8333, 0.5, 0.4088], ["Ga", 0.0, 0.8333, 0.4088], ["Ga", 1.0, 0.3333, 0.4088], ["N", 0.0, 0.5, 0.3959], ["N", 0.1667, 0.8333, 0.3959], ["N", 0.0, 0.0, 0.3959], ["N", 0.1667, 0.3333, 0.3959], ["N", 0.3333, 0.6667, 0.3959], ["N", 0.3333, 0.1667, 0.3959], ["N", 0.5, 0.5, 0.3959], ["N", 0.6667, 0.8333, 0.3959], ["N", 0.5, 0.0, 0.3959], ["N", 0.6667, 0.3333, 0.3959], ["N", 0.8333, 0.6667, 0.3959], ["N", 0.8333, 0.1667, 0.3959], ["Ga", 0.0, 0.5, 0.3564], ["Ga", 0.1667, 0.8333, 0.3564], ["Ga", 0.0, 0.0, 0.3564], ["Ga", 0.1667, 0.3333, 0.3564], ["Ga", 0.3333, 0.6667, 0.3564], ["Ga", 0.3333, 0.1667, 0.3564], ["Ga", 0.5, 0.5, 0.3564], ["Ga", 0.6667, 0.8333, 0.3564], ["Ga", 0.5, 0.0, 0.3564], ["Ga", 0.6667, 0.3333, 0.3564], ["Ga", 0.8333, 0.6667, 0.3564], ["Ga", 0.8333, 0.1667, 0.3564], ["N", 0.1667, 0.6667, 0.3435], ["N", 0.3333, 1.0, 0.3435], ["N", 0.1667, 0.1667, 0.3435], ["N", 0.3333, 0.5, 0.3435], ["N", 0.5, 0.8333, 0.3435], ["N", 0.5, 0.3333, 0.3435], ["N", 0.6667, 0.6667, 0.3435], ["N", 0.8333, 1.0, 0.3435], ["N", 0.6667, 0.1667, 0.3435], ["N", 0.8333, 0.5, 0.3435], ["N", 0.0, 0.8333, 0.3435], ["N", 1.0, 0.3333, 0.3435], ["H", 0.3333, 1.0, 0.3229], ["H", 0.1667, 0.1667, 0.3229], ["H", 0.3333, 0.5, 0.3229], ["H", 0.5, 0.8333, 0.3229], ["H", 0.6667, 0.6667, 0.3229], ["H", 0.6667, 0.1667, 0.3229], ["H", 0.8333, 0.5, 0.3229], ["H", 0.0, 0.8333, 0.3229], ["H", 1.0, 0.3333, 0.3229], ["Ga", 0.9994, 0.5006, 0.0055], ["Ga", 0.1701, 0.8466, 0.9987], ["Ga", 0.9935, 0.9992, 0.9969], ["Ga", 0.1726, 0.3332, 0.9971], ["Ga", 0.3284, 0.6649, 0.0], ["Ga", 0.3336, 0.1675, 0.0068], ["Ga", 0.4988, 0.5076, 0.9989], ["Ga", 0.6679, 0.836, 0.0056], ["Ga", 0.506, 0.0018, 0.0001], ["Ga", 0.6571, 0.3312, 0.9988], ["Ga", 0.8384, 0.6677, 0.9986], ["Ga", 0.836, 0.1762, 0.9982], ["N", 0.1638, 0.6738, 0.0128], ["N", 0.3406, 0.0038, 0.0142], ["N", 0.1629, 0.1634, 0.0125], ["N", 0.3311, 0.5008, 0.0131], ["N", 0.4975, 0.8301, 0.0136], ["N", 0.4969, 0.3401, 0.0138], ["N", 0.6718, 0.6699, 0.0129], ["N", 0.8317, 0.0071, 0.0129], ["N", 0.6681, 0.1714, 0.0131], ["N", 0.8288, 0.4956, 0.0129], ["N", 0.0001, 0.8371, 0.0124], ["N", 0.0083, 0.3373, 0.0127], ["Ga", 0.1673, 0.669, 0.0525], ["Ga", 0.3343, 0.999, 0.0532], ["Ga", 0.1641, 0.1662, 0.0522], ["Ga", 0.3326, 0.4993, 0.0518], ["Ga", 0.4987, 0.8328, 0.0529], ["Ga", 0.5012, 0.3358, 0.0529], ["Ga", 0.6675, 0.6658, 0.0524], ["Ga", 0.8347, 0.0025, 0.0523], ["Ga", 0.6673, 0.1676, 0.0518], ["Ga", 0.8313, 0.4992, 0.0524], ["Ga", 0.0001, 0.8342, 0.0514], ["Ga", 0.0015, 0.3325, 0.0522], ["N", 0.0, 0.5, 0.0653], ["N", 0.1667, 0.8333, 0.0653], ["N", 0.0, 0.0, 0.0653], ["N", 0.1667, 0.3333, 0.0653], ["N", 0.3333, 0.6667, 0.0653], ["N", 0.3333, 0.1667, 0.0653], ["N", 0.5, 0.5, 0.0653], ["N", 0.6667, 0.8333, 0.0653], ["N", 0.5, 0.0, 0.0653], ["N", 0.6667, 0.3333, 0.0653], ["N", 0.8333, 0.6667, 0.0653], ["N", 0.8333, 0.1667, 0.0653], ["Ga", 0.0, 0.5, 0.1048], ["Ga", 0.1667, 0.8333, 0.1048], ["Ga", 0.0, 0.0, 0.1048], ["Ga", 0.1667, 0.3333, 0.1048], ["Ga", 0.3333, 0.6667, 0.1048], ["Ga", 0.3333, 0.1667, 0.1048], ["Ga", 0.5, 0.5, 0.1048], ["Ga", 0.6667, 0.8333, 0.1048], ["Ga", 0.5, 0.0, 0.1048], ["Ga", 0.6667, 0.3333, 0.1048], ["Ga", 0.8333, 0.6667, 0.1048], ["Ga", 0.8333, 0.1667, 0.1048], ["N", 0.1667, 0.6667, 0.1177], ["N", 0.3333, 1.0, 0.1177], ["N", 0.1667, 0.1667, 0.1177], ["N", 0.3333, 0.5, 0.1177], ["N", 0.5, 0.8333, 0.1177], ["N", 0.5, 0.3333, 0.1177], ["N", 0.6667, 0.6667, 0.1177], ["N", 0.8333, 1.0, 0.1177], ["N", 0.6667, 0.1667, 0.1177], ["N", 0.8333, 0.5, 0.1177], ["N", 0.0, 0.8333, 0.1177], ["N", 1.0, 0.3333, 0.1177], ["Ga", 0.1667, 0.6667, 0.1572], ["Ga", 0.3333, 1.0, 0.1572], ["Ga", 0.1667, 0.1667, 0.1572], ["Ga", 0.3333, 0.5, 0.1572], ["Ga", 0.5, 0.8333, 0.1572], ["Ga", 0.5, 0.3333, 0.1572], ["Ga", 0.6667, 0.6667, 0.1572], ["Ga", 0.8333, 1.0, 0.1572], ["Ga", 0.6667, 0.1667, 0.1572], ["Ga", 0.8333, 0.5, 0.1572], ["Ga", 0.0, 0.8333, 0.1572], ["Ga", 1.0, 0.3333, 0.1572], ["N", 0.0, 0.5, 0.1701], ["N", 0.1667, 0.8333, 0.1701], ["N", 0.0, 0.0, 0.1701], ["N", 0.1667, 0.3333, 0.1701], ["N", 0.3333, 0.6667, 0.1701], ["N", 0.3333, 0.1667, 0.1701], ["N", 0.5, 0.5, 0.1701], ["N", 0.6667, 0.8333, 0.1701], ["N", 0.5, 0.0, 0.1701], ["N", 0.6667, 0.3333, 0.1701], ["N", 0.8333, 0.6667, 0.1701], ["N", 0.8333, 0.1667, 0.1701], ["Ga", 0.0, 0.5, 0.2096], ["Ga", 0.1667, 0.8333, 0.2096], ["Ga", 0.0, 0.0, 0.2096], ["Ga", 0.1667, 0.3333, 0.2096], ["Ga", 0.3333, 0.6667, 0.2096], ["Ga", 0.3333, 0.1667, 0.2096], ["Ga", 0.5, 0.5, 0.2096], ["Ga", 0.6667, 0.8333, 0.2096], ["Ga", 0.5, 0.0, 0.2096], ["Ga", 0.6667, 0.3333, 0.2096], ["Ga", 0.8333, 0.6667, 0.2096], ["Ga", 0.8333, 0.1667, 0.2096], ["N", 0.1667, 0.6667, 0.2225], ["N", 0.3333, 1.0, 0.2225], ["N", 0.1667, 0.1667, 0.2225], ["N", 0.3333, 0.5, 0.2225], ["N", 0.5, 0.8333, 0.2225], ["N", 0.5, 0.3333, 0.2225], ["N", 0.6667, 0.6667, 0.2225], ["N", 0.8333, 1.0, 0.2225], ["N", 0.6667, 0.1667, 0.2225], ["N", 0.8333, 0.5, 0.2225], ["N", 0.0, 0.8333, 0.2225], ["N", 1.0, 0.3333, 0.2225], ["H", 0.3333, 1.0, 0.243], ["H", 0.1667, 0.1667, 0.243], ["H", 0.3333, 0.5, 0.243], ["H", 0.5, 0.8333, 0.243], ["H", 0.6667, 0.6667, 0.243], ["H", 0.6667, 0.1667, 0.243], ["H", 0.8333, 0.5, 0.243], ["H", 0.0, 0.8333, 0.243], ["H", 1.0, 0.3333, 0.243], ["O", 0.9555, 0.9929, 0.962], ["Sr", 0.9988, 0.2954, 0.8604], ["Sm", 0.9752, 0.0681, 0.8105], ["O", 0.9576, 0.0641, 0.8556], ["O", 0.0614, 0.6423, 0.7903], ["Sr", 0.4954, 0.8724, 0.8158], ["Sr", 0.487, 0.5351, 0.7462], ["O", 0.1334, 0.0718, 0.9057], ["Sr", 0.3479, 0.1852, 0.9295], ["O", 0.9036, 0.3391, 0.6651], ["O", 0.712, 0.3215, 0.776], ["O", 0.4129, 0.7366, 0.9055], ["O", 0.2015, 0.7716, 0.6632], ["Sr", 0.1749, 0.8569, 0.7451], ["O", 0.3202, 0.7847, 0.7225], ["O", 0.5242, 0.2279, 0.6641], ["O", 0.4896, 0.0147, 0.6046], ["Sr", 0.6664, 0.5908, 0.6245], ["O", 0.9423, 0.7604, 0.7264], ["O", 0.3598, 0.9355, 0.7837], ["O", 0.8562, 0.2281, 0.9633], ["O", 0.1821, 0.9207, 0.8528], ["O", 0.5994, 0.3125, 0.9639], ["Sr", 0.998, 0.8048, 0.6809], ["Sm", 0.3543, 0.5652, 0.8707], ["O", 0.1977, 0.2285, 0.6502], ["O", 0.4578, 0.2465, 0.8611], ["O", 0.8103, 0.6726, 0.9032], ["O", 0.7758, 0.1397, 0.9027], ["O", 0.436, 0.6199, 0.6539], ["Sr", 0.8108, 0.1765, 0.7653], ["O", 0.2542, 0.3717, 0.8466], ["Sr", 0.6287, 0.5002, 0.8714], ["Sm", 0.3222, 0.5137, 0.9349], ["Sr", 0.8197, 0.5456, 0.7516], ["O", 0.8502, 0.6441, 0.9631], ["O", 0.4045, 0.6554, 0.7847], ["Sr", 0.081, 0.6759, 0.6231], ["O", 0.66, 0.3456, 0.6048], ["Sm", 0.8402, 0.8714, 0.7474], ["Sr", 0.2679, 0.6226, 0.6889], ["O", 0.5087, 0.5432, 0.9634], ["O", 0.8751, 0.1481, 0.6036], ["O", 0.6594, 0.5086, 0.8242], ["Sr", 0.4173, 0.3364, 0.8149], ["O", 0.2917, 0.0968, 0.7227], ["Sr", 0.9535, 0.8494, 0.8694], ["Sr", 0.7317, 0.4044, 0.6847], ["Sr", 0.4445, 0.0023, 0.6904], ["O", 0.4528, 0.4589, 0.9075], ["O", 0.0567, 0.9725, 0.772], ["Sr", 0.0068, 0.844, 0.9348], ["Sr", 0.9974, 0.1786, 0.9301], ["O", 0.143, 0.4316, 0.902], ["O", 0.6534, 0.8034, 0.6056], ["Sm", 0.3126, 0.8581, 0.8749], ["O", 0.9727, 0.4484, 0.6034], ["O", 0.0046, 0.3056, 0.8049], ["O", 0.6008, 0.3978, 0.7243], ["O", 0.9458, 0.1112, 0.7365], ["Sm", 0.6276, 0.2001, 0.8747], ["O", 0.2367, 0.3656, 0.7157], ["O", 0.195, 0.1152, 0.8176], ["O", 0.4331, 0.4226, 0.6016], ["O", 0.2891, 0.6614, 0.6033], ["O", 0.2961, 0.6575, 0.9644], ["Sm", 0.5108, 0.213, 0.7522], ["O", 0.4493, 0.0454, 0.9107], ["Sm", 0.1789, 0.1851, 0.7466], ["Sr", 0.6582, 0.8957, 0.8859], ["O", 0.1471, 0.7585, 0.9082], ["Sm", 0.1483, 0.8918, 0.8076], ["Sm", 0.485, 0.823, 0.6282], ["O", 0.5714, 0.9271, 0.6658], ["Sr", 0.9549, 0.5168, 0.902], ["O", 0.274, 0.6785, 0.8428], ["Sm", 0.2253, 0.1558, 0.8629], ["Sm", 0.4878, 0.8527, 0.751], ["Sr", 0.9964, 0.1975, 0.6894], ["Sm", 0.6625, 0.5193, 0.936], ["O", 0.9136, 0.963, 0.6718], ["O", 0.7412, 0.9455, 0.7895], ["O", 0.9174, 0.8288, 0.8218], ["Sr", 0.2619, 0.4426, 0.6269], ["O", 0.837, 0.3868, 0.8601], ["Sr", 0.9939, 0.0387, 0.6285], ["O", 0.8969, 0.7118, 0.6019], ["O", 0.6162, 0.7793, 0.7278], ["Sr", 0.3678, 0.2938, 0.6877], ["Sm", 0.6928, 0.7128, 0.8112], ["Sr", 0.4169, 0.1898, 0.6228], ["O", 0.1979, 0.3191, 0.9612], ["O", 0.779, 0.6194, 0.6654], ["Sm", 0.6664, 0.1758, 0.9383], ["O", 0.3801, 0.3106, 0.7687], ["O", 0.5398, 0.9803, 0.8581], ["Sr", 0.8386, 0.4587, 0.8144], ["O", 0.7142, 0.6598, 0.7693], ["O", 0.5781, 0.6986, 0.8537], ["O", 0.5255, 0.9863, 0.9645], ["O", 0.1676, 0.0417, 0.5915], ["Sm", 0.7959, 0.2688, 0.6265], ["Sr", 0.6708, 0.7892, 0.6808], ["Sm", 0.3356, 0.8408, 0.938], ["O", 0.2072, 0.9106, 0.9642], ["O", 0.6871, 0.3587, 0.911], ["O", 0.589, 0.0725, 0.7354], ["Sm", 0.1895, 0.5467, 0.8034]]}, "definitions": "The barrier for holes is the channel's valence edge less the insulator's, and that for electrons is the insulator's conduction edge less the channel's. By our own rule, the glass's valence edge passes over one filled level for every 20 anions, which in oxides usually puts it 0.2 to 0.7 eV under the highest, and with nitrogen can put it further. Its conduction edge passes over up to as many empty levels that are spread over fewer than ten atoms.", "run_times": ["r²SCAN and HSE06 on the channel's crystal in our DFT code (4 atoms): 11 s on 16 vCPUs (Intel Xeon).", "melt, quench and vibrations of the glass with PET-MAD, 6 runs (99 atoms): 731 to 2,179 s each on 4 vCPUs (AMD EPYC, Intel Xeon).", "r²SCAN relaxation of the glass in our DFT code, 6 runs (99 atoms): 181 to 901 s each on 16 vCPUs (Intel Xeon).", "levels of the glass in our DFT code, once with HSE06 and twice with dielectric-dependent PBE0, 6 runs (99 atoms): 535 to 1,713 s each on 16 vCPUs (Intel Xeon).", "melt and quench of the insulator on the channel with PET-MAD, 10 runs (276 atoms): 466 to 3,354 s each on 16 vCPUs (AMD EPYC, Intel Xeon).", "r²SCAN relaxation of the stack in our DFT code, 10 runs (366 atoms): 627 to 1,033 s each on 16 vCPUs (Intel Xeon)."]}